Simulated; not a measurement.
{"formula": "Cs2B4O5(OH)4·H2O", "space_group": "P-1", "property": "spin–orbit splittings at the band edges", "method": {"name": "r²SCAN with spin–orbit coupling", "program": "dft", "known_error": "In our tests on 11 semiconductors with no atom heavier than tellurium, r²SCAN's split-off energies were typically 5% under the measured ones (in Carrier and Wei, arXiv:cond-mat/0403409), while its gaps are usually too narrow, and its spin splittings have had only one test against measurement (Sakano et al., arXiv:1205.3005)."}, "notes": ["The bands, and so the gap, were made self-consistent with spin–orbit coupling, with no atom moved.", "The crystal has an inversion, which with time reversal keeps every level twofold, so no band's spins are split.", "Coordinates of k are in the reciprocal axes of the conventional cell.", "The remaining notes are on the crystal's structure and ground state.", "The gap in r²SCAN is typically 20 to 30% too narrow, by our tests."], "values": {"r²SCAN_gap_without_the_coupling_eV": 5.79, "r²SCAN_gap_with_the_coupling_eV": 5.79, "valence_top_at": "zone-boundary point k = (0.5, 0, 0)", "conduction_bottom_at": "Γ", "valence_spin_splitting_meV": 0, "valence_spin_splitting_coefficient_α_eV_Å": 0, "conduction_spin_splitting_meV": 0, "conduction_spin_splitting_coefficient_α_eV_Å": 0}, "structure": {"cell": {"a": 7.347, "b": 8.322, "c": 9.43, "alpha": 68.12, "beta": 86.52, "gamma": 75.7}, "sites": [["Cs", "2i", 0.0905, 0.1136, 0.2152], ["Cs", "2i", 0.2032, 0.5817, 0.1908], ["H", "2i", 0.0943, 0.7411, 0.4831], ["H", "2i", 0.348, 0.6508, 0.8074], ["H", "2i", 0.3654, 0.6323, 0.5205], ["H", "2i", 0.3723, 0.9294, 0.0483], ["H", "2i", 0.4666, 0.1977, 0.3754], ["H", "2i", 0.482, 0.9071, 0.7385], ["B", "2i", 0.166, 0.2384, 0.5781], ["B", "2i", 0.2848, 0.1202, 0.8463], ["B", "2i", 0.3102, 0.42, 0.8141], ["B", "2i", 0.471, 0.2648, 0.6422], ["O", "2i", 0.0243, 0.2785, 0.4705], ["O", "2i", 0.1364, 0.1576, 0.7292], ["O", "2i", 0.2424, 0.2759, 0.8977], ["O", "2i", 0.2738, 0.9582, 0.972], ["O", "2i", 0.2755, 0.5623, 0.8622], ["O", "2i", 0.3302, 0.283, 0.5248], ["O", "2i", 0.346, 0.7386, 0.426], ["O", "2i", 0.4111, 0.4273, 0.6857], ["O", "2i", 0.4708, 0.1067, 0.7771], ["O", "2i", 0.4979, 0.21, 0.2707]], "relaxed_in": "r²SCAN", "starting_structure": "a guess, made by putting other elements into another crystal's structure, and relaxing or resizing it with learned potentials"}, "ground_state": {"method": "r²SCAN", "program": "dft", "energy_above_hull_meV_per_atom": 0, "magnetic_order": "none"}, "notes_on_the_results": {"notes": ["Without the coupling, neither edge is a threefold level that lies clear of the other bands, so no split-off energy is given."]}, "run_times": {"this_property": ["r²SCAN+SOC single point with band energies (44 atoms, 18 k-points, with a search for the band edges over many further k-points): 37 s on 16 vCPUs (Intel Xeon)."]}}